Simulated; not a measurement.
{"formula": "Ag3PtF8", "space_group": "C222", "property": "plasma frequency and Fermi velocity", "method": {"name": "r²SCAN", "program": "The DFT code and BoltzTraP2 26.3.1", "known_error": "In our tests on 28 metals, its plasma frequencies missed the measured ones by 13% in the median and were mostly too high, most of all in the magnets Fe and FeSn, at 1.7 and 2.6 times the measured."}, "notes": ["BoltzTraP2 interpolated the bands from 496 irreducible k-points. The sums over the Fermi surface are at 300 K, without spin–orbit coupling. The plasma frequency is Drude's, unscreened. All electrons are taken to have one mean free path λ, which isn't calculated. Correlations that make electrons heavier are left out.", "These are the figures of the magnetic order that is given, and can change much with that order.", "The remaining notes are on the crystal's structure and ground state.", "Without a U, r²SCAN can turn an insulating oxide or halide with moments into a metal.", "r²SCAN can give a metal moments that are too large, or that the real one lacks, and can choose the wrong order."], "caution": "The crystal's structure or ground state is in some doubt; see the notes after the results.", "values": {"plasma_frequency_eV": 0.79, "rms_fermi_velocity_1e5_m_per_s": 0.85, "resistivity_times_mean_free_path_1e-16_ohm_m2": 85.0, "lowest_plasma_frequency_eV": 0.21, "highest_plasma_frequency_eV": 1.06, "resistivity_times_mean_free_path_along_best_axis_1e-16_ohm_m2": 45.8, "resistivity_times_mean_free_path_along_worst_axis_1e-16_ohm_m2": 505, "spin_polarisation_of_current_percent": -86}, "structure": {"cell": {"a": 5.595, "b": 10.814, "c": 6.954}, "sites": [["Ag", "2a", 0, 0, 0], ["Ag", "4k", 0.25, 0.25, 0.7601], ["Pt", "2d", 0, 0, 0.5], ["F", "4g", 0, 0.1947, 0], ["F", "4h", 0, 0.1806, 0.5], ["F", "8l", 0.2348, 0.0045, 0.7053]], "relaxed_in": "r²SCAN", "starting_structure": "a calculated one from the Alexandria database"}, "ground_state": {"method": "r²SCAN", "program": "dft", "energy_above_hull_meV_per_atom": 59, "magnetic_order": "ferromagnetic", "kind_of_order_is_decided_in_this_method": false}, "notes_on_the_results": {"notes": ["The plasma frequency is 1.06 eV along c, 0.82 along a and 0.21 along b, with a root mean square of 0.79.", "The resistivity times λ is 45.8 × 10⁻¹⁶ Ω m² along c, 87.3 along a and 505 along b, with a harmonic mean of 85.0.", "The mean plasma frequency is 0.21 eV for the majority spin and 0.76 eV for the minority spin, which add in squares. In these sums the two spins have 0.03 and 0.55 states per eV and atom, with root-mean-square velocities of 1.01 and 0.84 × 10⁵ m/s. With one relaxation time, the current's spin polarisation is 86%, in favour of the minority spin.", "The remaining notes are on the crystal's structure and ground state.", "The magnetic order is undecided, since the lowest states are too close to rank with confidence.", "The ground state's Fermi level lies about 0.3 eV below a gap of about 1.5 eV, with 1 hole between them for every 12 atoms."]}, "run_times": {"this_property": ["r²SCAN single point with band energies, 5 runs (12 atoms, 768 k-points, spin-polarised): from 53 s (bands at 90 k-points) to 1.9 min (bands at 496 k-points) on 16 vCPUs (AMD EPYC), summing to 6.6 min.", "BoltzTraP2, band interpolation and Boltzmann transport, 3 runs (12 atoms, 4 bands): from 3 s (90 irreducible k-points) to 4 s (496 irreducible k-points) on 4 vCPUs (AMD EPYC), summing to 10 s.", "Together these used 1.8 vCPU-hours."]}}